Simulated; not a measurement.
{"title": "A matched pair for the selective deposition of HfO₂: Hf(NMe₂)₄, with triazole as the inhibitor, on Ru(0001) and on HfO₂", "precursor": "Hf(NMe₂)₄ [tetrakis(dimethylamido)hafnium]", "inhibitor": "triazole [1,2,4-triazole]", "co-reactant": "H₂O [water]", "series": ["Selective deposition: Hf(NMe₂)₄ [tetrakis(dimethylamido)hafnium], after each inhibitor, on two surfaces. The first is bare Ru(0001), and the second is amorphous HfO₂ with 6.7 OH per nm²"], "method": "Plane-wave PAW DFT, on periodic slabs. Learned potentials quenched any glass and proposed the poses and paths, and r²SCAN+rVV10 refined the lowest, so it gives the structures, bond lengths and charges. The other functionals' energies are single points on those structures, with hybrids only where the slab has a gap. A lower pose or path may exist, and only a few sorts of first reaction were searched. On a layer those were up to three sorts at what is left of the surface, and one attack on the inhibitor.", "known_errors": "Such calculations failed our test of whether they predict a measured selectivity. A kinetic rule, which we fixed beforehand, turned their energies into a call of growth on one surface, on the other, or with no selectivity. It was right for 22 of 50 published cases (44%), where always saying “no selectivity” is right for 25. Of the 25 selective cases it got 6 and had 3 backwards, and it called 9 of the other 25 selective. Where all the functionals agreed it was right for 19 of 38. On 24 further cases it got 11, as does that same guess. This tests the slabs, the energies and that rule together, and says nothing of any one energy's accuracy. The simpler comparisons of rates that are given here weren't tested themselves, and neither they nor the methods' agreement should be read as a forecast of whether or where a film grows. Each surface is one small, ideal patch, which is taken to stay as it is. A rate is that of the most reactive site that was found, however scarce, so a face with few such sites can seem as reactive as one with many. Steps, grain boundaries, dirt, later reactions, the precursor's decomposition in the gas and the growth of nuclei are left out, so a ratio of first steps' rates isn't a film's selectivity. This method's transition states missed our check against measurements: r²SCAN+rVV10 put 18 of 19, mostly of small molecules on silicon and metals, lower against the gas than experiments do, and was off by 0.38 eV on average (76% of their mean size, or 3.7 decades in a rate at 250 °C), and rev-vdW-DF2 by 0.30 eV (59%). A second check judged r²SCAN+rVV10's mean errors by pass marks that we fixed beforehand. Its measurements are mostly of small molecules, and its desorptions mostly of weakly bound ones, near 200 K. The 55 free-energy barriers to desorption from metals were 22% off, mostly too high, which passes, but is no better than guessing one value for all (rev-vdW-DF2 was 30% off, mostly too low, and misses). Without Au and Ag r²SCAN+rVV10's error is 32%, which would miss. The 31 on bare oxides and graphite were 18% off, which passes (rev-vdW-DF2 was 29% off, and misses). The 20 prefactors of desorption were 1.5 decades off, mostly too high, which only just passes, but is no better than guessing one value for all. The 16 free-energy barriers to a first reaction on metals were 26% off, mostly too low, which misses (rev-vdW-DF2 was 26% off, mostly too low, and misses). The 14 free-energy barriers to a layer's decomposition on metals were 51% off, mostly too high, which misses, and is no better than guessing one value for all (rev-vdW-DF2 was 50% off, and misses). The worst was four times too high, in a perfect layer that left its fragments no free site, and 3 more layers gave no value. The 10 chances that a precursor reacts at a collision were 4.2 decades off, too high in 8, which misses, and is no better than guessing one value for all (rev-vdW-DF2 was 4.0 decades off, too high in 8, and misses). About half of those references are our estimates from the dose that saturates a face, whereas the calculation is for its best site. The 12 chances that H₂ or CH₄ reacts at a collision with a metal were 1.6 decades off, too high in 12, which passes (rev-vdW-DF2 was 1.0 decades off, too high in 10, and passes). The 43 full layers' densities were 27% off, which misses. On metals the outcome was right for 42 of 43 molecules that react on heating, and 18 of 27 that leave whole, which misses. Another 5 of its slowest cases hadn't ended. No rate was checked for a precursor of Mo, Ru or Hf, on a native oxide, or for any precursor on a layer.", "definitions": "Energies are electronic ones, in eV, with no zero-point term. A binding energy, a top and a reaction energy count from the surface and the molecule apart, and are negative where they lie lower. A reaction's top is its highest saddle, or what stands in for one, and its products may lie higher still. Its barrier is that top above the whole molecule's bound state, as it's given. No barrier was searched between that state and the gas or a path's start, so the desorption barrier is taken as the binding's size. A reaction's values are those of the site where its path was followed, and its product may lie lower at another. A table of the fastest reaction's rates takes each method's own fastest at each temperature. But on a layer each reaction's way in from the gas was followed too, and gives the top where it's the harder step. A layer's loss counts from the intact layer, with any co-reactant apart. It's that of one of the better-held molecules, so a weaker one may go sooner, and the last ones later. A method that has no value for it is given r²SCAN+rVV10's in the fates. Those and the uptakes are a freshly dosed layer's, before any co-reactant. A star marks what is bound to the surface, and ·H a molecule or ligand that has taken up a hydrogen.", "rates": {"about": "Rates are by transition-state theory, from each named method's energies on r²SCAN+rVV10's structures, with a value for each temperature. The spread is the range of the methods' logarithms. rev-vdW-DF2 and optB88-vdW are close kin, so their agreement shows little. Gases are ideal, with their translation, rigid rotation, symmetry number and spin. Calculated vibrations are r²SCAN+rVV10's harmonic ones, of the whole molecule and of the surface's light atoms that it engages. A small imaginary one counts as real, and any under 50 cm⁻¹ is raised to that. Estimated vibrations come from a rule of ours, which turns a gas's rigid motions into soft vibrations and is fitted to calculated ones, so their prefactors are only typical ones. On 919 calculated states, most of them outside that fit, it misses the free energy's thermal part by 12% on average (about 13-fold in a rate at 280 °C), and by far more with bulky ligands, so it's shifted to match a like calculated state where there is one. For a bulky precursor that is bonded or reacting on an insulator's layer, that shift instead comes from fits of ours to how tightly its structure is held, made on about 4,000 calculated states. With each face left out in turn, they miss those states' thermal part by 5% on average (about threefold in a rate at 250 °C). They're less sure in the most crowded states, and at a top that is no saddle. On a conductor's layer the same fits are used, and are less sure, since they were made on insulators. They're corrected there by half of their mean miss on the clean face, for that precursor or else for others. Every site is taken to cover 0.2 nm², to match the calculated one, to ignore its neighbours and to trap each molecule that strikes it while it's empty. Desorption follows from that by detailed balance. “At once” marks a constant over kT/h, about 10¹³ s⁻¹, where this theory fails and no spread is given. A reaction's rate is how fast an unreacted site is converted for good, if that were its only reaction. A product can fall back until its by-product leaves, or until a further step uses it up, which is assumed to take a second. Only the time that a site spends unreacted is counted, unless a reaction's note says otherwise, so a rate can exceed that step's. A reaction with no barrier, whose product lies below the bound molecule, is taken straight from the gas, with no wait as that molecule, so its rate is an upper limit. A layer's group that leaves as a molecule counts as lost only once it's in the gas. An H atom that splits off an arriving molecule on a metal is assumed not to return. The rate includes the wait for a molecule, so it can't exceed the collisions, and methods that all reach that limit may still differ on the barrier. Tunnelling, other conformers and a weakly bound molecule's free gliding are left out, so the spread isn't the whole error. These are single steps on an ideal face, and not rates of growth.", "celsius": [150, 250, 350], "pressures_Pa": {"precursor": 10, "inhibitor": 100, "co-reactant": 100}}, "surfaces": {"Ru(0001)": {"is": "bare Ru(0001)", "work_function_eV": {"r²SCAN+rVV10": 5.15}}, "HfO₂": {"is": "amorphous HfO₂ with 6.7 OH per nm²", "note": "This is one patch of 1.2 nm² of one glass, whose sites differ from each other and from other patches'.", "slab's_band_edges_from_the_vacuum_eV": {"r²SCAN+rVV10": {"highest_filled": -5.69, "lowest_empty": -1.4}, "HSE06-D3(BJ)": {"highest_filled": -6.39, "lowest_empty": -1.07}}}}, "precursor_on_the_clean_surfaces": {"Ru(0001)": {"cell": "1.01 nm², 64 atoms before the gas, 3×3 k-points and 510 eV", "doubts": ["Some of these results are doubtful; see the notes after them."], "whole_molecule": {"held_by": "3 bonds between its Hf and the face's Ru and 3 bonds between its N and the face's Ru", "shortest_distances_Å": {"its Hf to the face's Ru": 2.85, "its N to the face's Ru": 2.22}, "its_most_stretched_bond": "Hf–N, by 5%", "bader_charge_of_the_bound_molecule_e": 0.01, "binding_energy_eV": {"r²SCAN+rVV10": -4.0, "rev-vdW-DF2": -3.24, "optB88-vdW": -3.21, "spread": "0.79 eV (20%)"}, "vibrations": "calculated"}, "fastest_reaction_by_r²SCAN+rVV10_at_250_C": {"equation": "Hf(NMe₂)₄ → C₈H₂₃HfN₄* + H*, by C–H scission", "doubts": ["Some of these results are doubtful; see the notes after them."], "sort": "scission of one of its C–H bonds", "lengths_at_its_top_Å": {"C–H, parting": 1.52}, "bader_charge_of_the_gas's_atoms_at_its_end_e": -0.48, "barrier_eV": {"r²SCAN+rVV10": 0.43, "rev-vdW-DF2": 0.4, "optB88-vdW": 0.49, "spread": "0.09 eV (21%)"}, "reaction_energy_eV": {"r²SCAN+rVV10": -4.51, "optB88-vdW": -3.55}, "vibrations": "calculated", "notes_on_the_results": {"doubts": ["On its path the molecule comes near its periodic image, so the values include that contact."]}}, "other_reactions": [{"equation": "Hf(NMe₂)₄ → Hf(NMe₂)₃* + NMe₂*", "doubts": ["Some of these results are doubtful; see the notes after them."], "r²SCAN+rVV10": {"reaction_energy_eV": -3.94}, "notes_on_the_results": {"doubts": ["At 250 °C its product mostly falls back.", "On its path the molecule comes near its periodic image, so the values include that contact."]}}], "notes_on_the_results": {"doubts": ["The bound molecule comes within 2.8 Å of its periodic image, so its energy includes that contact."]}}, "HfO₂": {"cell": "1.19 nm², 105 atoms before the gas, 1×1 k-points and 540 eV", "doubts": ["Some of these results are doubtful; see the notes after them."], "whole_molecule": {"held_by": "1 bond between its Hf and the face's O, 1 bond between its N and the face's Hf and 1 hydrogen bond between its N and the face's H", "shortest_distances_Å": {"its Hf to the face's O": 2.13, "its N to the face's Hf": 2.33, "its N to the face's H": 1.88}, "its_most_stretched_bond": "Hf–N, by 11%", "bader_charge_of_the_bound_molecule_e": 0.07, "binding_energy_eV": {"r²SCAN+rVV10": -2.19, "rev-vdW-DF2": -1.83, "optB88-vdW": -2.14, "HSE06-D3(BJ)": -2.18, "ωB97M-V": -2.24, "spread": "0.41 eV (19%)"}, "vibrations": "calculated"}, "fastest_reaction_by_r²SCAN+rVV10_at_250_C": {"equation": "O–H* + Hf(NMe₂)₄ → O–Hf(NMe₂)₃* + HNMe₂", "doubts": ["Some of these results are doubtful; see the notes after them."], "sort": "exchange of its NMe₂ with the face's O–H", "lengths_at_its_top_Å": {"O–H, parting": 1.1, "Hf–O, forming": 2.56}, "barrier_eV": {"r²SCAN+rVV10": 0.13, "rev-vdW-DF2": 0.16, "optB88-vdW": 0.12, "HSE06-D3(BJ)": 0.13, "ωB97M-V": 0.11, "spread": "0.05 eV (38%)"}, "desorption_barrier_of_the_by_product_eV": {"r²SCAN+rVV10": 1.08, "rev-vdW-DF2": 0.94, "optB88-vdW": 1.08, "HSE06-D3(BJ)": 0.92, "ωB97M-V": 1.17, "spread": "0.25 eV (23%)"}, "vibrations": "calculated and estimated", "notes_on_the_results": {"doubts": ["Another proposed path, which might be lower, came to nothing in DFT."]}}, "other_reactions": [{"equation": "Hf(NMe₂)₄ → HfC₈H₂₄N₄(H)*, with what it took from the face in brackets", "no_result": "DFT followed it, but its top, its product or its rate was unsound, so its values are left out. As calculated it wasn't clearly faster than those that are given, though it might be."}, {"equation": "Hf(NMe₂)₄ → Hf(NMe₂)₃* + NMe₂*", "no_result": "DFT followed it, but its top, its product or its rate was unsound, so its values are left out. As calculated it wasn't clearly faster than those that are given, though it might be."}], "notes_on_the_results": {"doubts": ["The face has rearranged under the bound molecule, in that 1 of its Hf–O bonds parted. The binding includes that, and no barrier to it was searched for."]}}}, "inhibitor_on_the_clean_surfaces": {"Ru(0001)": {"cell": "1.01 nm², 64 atoms before the gas, 3×3 k-points and 510 eV", "whole_molecule": {"held_by": "3 bonds between its N and the face's Ru and 2 bonds between its C and the face's Ru", "shortest_distances_Å": {"its N to the face's Ru": 2.12, "its C to the face's Ru": 2.28}, "its_most_stretched_bond": "N–N, by 8%", "bader_charge_of_the_bound_molecule_e": -0.53, "binding_energy_eV": {"r²SCAN+rVV10": -1.63, "rev-vdW-DF2": -1.29, "optB88-vdW": -1.17, "spread": "0.46 eV (28%)"}, "vibrations": "calculated", "desorption": {"log10_prefactor_per_second_at_250_C": 18.2}}, "fastest_reaction_by_r²SCAN+rVV10_at_250_C": {"equation": "triazole → C₂H₂N₃* + H*, by C–H scission", "doubts": ["Some of these results are doubtful; see the notes after them."], "sort": "scission of one of its C–H bonds", "lengths_at_its_top_Å": {"C–H, parting": 1.13}, "bader_charge_of_the_gas's_atoms_at_its_end_e": -0.71, "barrier_eV": {"r²SCAN+rVV10": 0.38, "rev-vdW-DF2": 0.25, "optB88-vdW": 0.15, "spread": "0.23 eV (61%)"}, "top_eV": {"r²SCAN+rVV10": -1.24, "rev-vdW-DF2": -1.04, "optB88-vdW": -1.02, "spread": "0.22 eV (18%)"}, "reaction_energy_eV": {"r²SCAN+rVV10": -2.35, "rev-vdW-DF2": -2.05, "optB88-vdW": -1.95, "spread": "0.40 eV (17%)"}, "vibrations": "calculated", "log10_prefactor_per_second_at_250_C": 13.7, "notes_on_the_results": {"doubts": ["Its reaction energy is that of a lower form of the product, to which no way was calculated."]}}, "other_reactions": [{"equation": "triazole → C₂H₃N₃*, with its ring open", "doubts": ["Some of these results are doubtful; see the notes after them."], "r²SCAN+rVV10": {"top_eV": -1.07, "reaction_energy_eV": -3.34}, "notes_on_the_results": {"doubts": ["Its reaction energy is that of a lower form of the product, to which no way was calculated."]}}, {"equation": "triazole → C₂H₂N₃* + H*, by N–H scission", "r²SCAN+rVV10": {"reaction_energy_eV": -2.45}}]}, "HfO₂": {"cell": "1.19 nm², 105 atoms before the gas, 1×1 k-points and 540 eV", "whole_molecule": {"held_by": "1 bond between its N and the face's Hf and 1 hydrogen bond between its H and the face's O", "shortest_distances_Å": {"its N to the face's Hf": 2.46, "its H to the face's O": 2.23}, "bader_charge_of_the_bound_molecule_e": 0.03, "binding_energy_eV": {"rev-vdW-DF2": -1.31, "optB88-vdW": -1.49, "HSE06-D3(BJ)": -1.51}, "vibrations": "calculated", "desorption": {"log10_prefactor_per_second_at_250_C": 17.3}}, "fastest_reaction_by_r²SCAN+rVV10_at_250_C": {"equation": "OH* + triazole → C₂H₂N₃* + H₂O", "sort": "condensation of its N–H with the face's O–H group", "lengths_at_its_top_Å": {"N–H, parting": 1.32, "H–O, forming": 1.18, "Hf–N, forming": 2.34}, "barrier_eV": {"r²SCAN+rVV10": 0.68, "rev-vdW-DF2": 0.65, "optB88-vdW": 0.73, "HSE06-D3(BJ)": 0.71, "ωB97M-V": 0.85, "spread": "0.20 eV (29%)"}, "top_eV": {"r²SCAN+rVV10": -0.83, "rev-vdW-DF2": -0.66, "optB88-vdW": -0.76, "HSE06-D3(BJ)": -0.8, "ωB97M-V": -0.75, "spread": "0.17 eV (20%)"}, "desorption_barrier_of_the_by_product_eV": {"r²SCAN+rVV10": 0.79, "rev-vdW-DF2": 0.64, "optB88-vdW": 0.7, "HSE06-D3(BJ)": 0.67, "ωB97M-V": 0.78, "spread": "0.15 eV (19%)"}, "vibrations": "calculated", "log10_prefactor_per_second_at_250_C": 12.8, "notes_on_the_results": {"doubts": ["A path with a saddle 0.14 eV lower was passed over, for its poorer product or its other stages."]}}, "other_reactions": [{"equation": "triazole → C₂H₂N₃* + H*, by N–H scission", "r²SCAN+rVV10": {"top_eV": -1.09, "reaction_energy_eV": -1.15}, "notes_on_the_results": {"doubts": ["At 250 °C its product mostly falls back."]}}]}}, "inhibitor_layers": {"Ru(0001)": {"form": "a layer of C₂H₃N₃ from triazole, held by N–Ru and C–Ru bonds (triazole → C₂H₃N₃*)", "molecules_in_the_cell": 6, "molecules_per_nm2": 3.8, "height_Å": 3.8, "bonds_to_the_face": {"N–Ru": {"mean_Å": 2.1}, "C–Ru": {"for_each_molecule": 0.2, "mean_Å": 2.34}}, "share_of_the_face_hidden_from_above": 0.89, "widest_opening_from_above_Å": 1.8, "energy_of_adding_the_first_eV": {"r²SCAN+rVV10": -3.58, "rev-vdW-DF2": -3.25, "optB88-vdW": -3.21, "spread": "0.37 eV (10%)"}}}, "precursor_on_a_full_layer": {"Ru(0001)": {"cell": "1.57 nm², with 148 atoms in the slab and its layer, 2×2 k-points and a cutoff of 510 eV", "whole_molecule": {"held_by": "no bond or hydrogen bond, going by distances", "shortest_distances_Å": {"its Hf to an inhibitor's H": 3.05}, "bader_charge_of_the_bound_molecule_e": 0.02, "binding_energy_eV": {"r²SCAN+rVV10": -0.94, "rev-vdW-DF2": -0.76, "optB88-vdW": -1.04, "spread": "0.28 eV (30%)"}, "vibrations": "estimated", "desorption": {"log10_prefactor_per_second_at_250_C": 19.1}}, "fastest_reaction_by_r²SCAN+rVV10_at_250_C": {"equation": "Hf(NMe₂)₄ → C₈H₂₃HfN₄* + H*, by C–H scission", "doubts": ["Some of these results are doubtful; see the notes after them."], "sort": "scission of one of its C–H bonds", "lengths_at_its_top_Å": {"C–H, parting": 1.59}, "barrier_eV": {"r²SCAN+rVV10": 0.33, "rev-vdW-DF2": 0.63, "optB88-vdW": 0.66, "spread": "0.33 eV (100%)"}, "reaction_energy_eV": {"r²SCAN+rVV10": -0.82, "rev-vdW-DF2": -0.32, "optB88-vdW": -0.6, "spread": "0.50 eV (61%)"}, "vibrations": "estimated", "log10_prefactor_per_second_at_250_C": 8.7, "notes_on_the_results": {"doubts": ["By r²SCAN+rVV10 at 250 °C its H could return within a second, so its rate holds only if that H is carried off."]}}, "other_reactions": [{"equation": "Hf(NMe₂)₄ → Hf(NMe₂)₃* + NMe₂*", "doubts": ["Some of these results are doubtful; see the notes after them."], "r²SCAN+rVV10": {"reaction_energy_eV": -0.17}, "notes_on_the_results": {"doubts": ["At 250 °C its product mostly falls back.", "Its saddle wasn't followed down to the reactants and the products.", "The search moved inhibitors by up to 2.0 Å across the face, and the energies include that. No barrier to those moves was calculated, so the layer may block more than this shows."]}}, {"equation": "[C₂H₂N₃]H* + Hf(NMe₂)₄ → [C₂H₂N₃]Hf(NMe₂)₃* + HNMe₂, where the inhibitor's group is in square brackets", "r²SCAN+rVV10": {"reaction_energy_with_the_by_product_in_the_gas_eV": -0.51}}]}, "HfO₂": {"note": "These take the layer as given, though r²SCAN+rVV10 doesn't show it to stay at 250 or 350 °C.", "cell": "1.19 nm², with 130 atoms in the slab and its layer, 1×1 k-points and a cutoff of 540 eV", "not_searched": ["The clean face's reaction Hf(NMe₂)₄ → Hf(NMe₂)₃* + NMe₂* wasn't searched here."], "whole_molecule": {"held_by": "bonding of its Hf to an inhibitor's N", "shortest_distances_Å": {"its Hf to an inhibitor's N": 2.44}, "bader_charge_of_the_bound_molecule_e": 0.02, "binding_energy_eV": {"r²SCAN+rVV10": -1.33, "rev-vdW-DF2": -1.13, "optB88-vdW": -1.49, "HSE06-D3(BJ)": -1.31, "ωB97M-V": -1.46, "spread": "0.36 eV (27%)"}, "vibrations": "estimated", "desorption": {"log10_prefactor_per_second_at_250_C": 20.8}}, "fastest_reaction_by_r²SCAN+rVV10_at_250_C": {"equation": "Hf(NMe₂)₄ → HfC₈H₂₄N₄(H)*, with what it took from the face in brackets", "doubts": ["Some of these results are doubtful; see the notes after them."], "sort": "a reaction in which the face's O–H bond parts", "lengths_at_its_top_Å": {"O–H, parting": 1.17, "N–H, forming": 1.48}, "barrier_eV": {"r²SCAN+rVV10": 0.5, "rev-vdW-DF2": 0.53, "optB88-vdW": 0.51, "HSE06-D3(BJ)": 0.64, "ωB97M-V": 0.57, "spread": "0.14 eV (28%)"}, "reaction_energy_eV": {"r²SCAN+rVV10": -2.08, "rev-vdW-DF2": -1.87, "optB88-vdW": -2.3, "HSE06-D3(BJ)": -1.99, "ωB97M-V": -2.28, "spread": "0.43 eV (21%)"}, "vibrations": "calculated and estimated", "log10_prefactor_per_second_at_250_C": 11.9, "notes_on_the_results": {"doubts": ["By r²SCAN+rVV10 at 250 °C its product mostly falls back, so its rate rests on the assumed further step, and would be higher if that is quicker."]}}, "other_reactions": [{"equation": "O–H* + Hf(NMe₂)₄ → O–Hf(NMe₂)₃* + HNMe₂", "doubts": ["Some of these results are doubtful; see the notes after them."], "notes_on_the_results": {"doubts": ["The search drew one of the face's own O atoms 2.1 Å up in the products, and the energies include that. No barrier to that was calculated.", "Other bonds changed too, or an inhibitor was pushed up, and the energies include that."]}}, {"equation": "[C₂H₂N₃]* + Hf(NMe₂)₄ → NMe₂* + [C₂H₂N₃]Hf(NMe₂)₃*, where the inhibitor's group is in square brackets", "doubts": ["Some of these results are doubtful; see the notes after them."], "r²SCAN+rVV10": {"reaction_energy_eV": -1.11}, "notes_on_the_results": {"doubts": ["At 250 °C its product mostly falls back.", "Its saddle wasn't followed down to the reactants and the products.", "Other bonds changed too, or an inhibitor was pushed up, and the energies include that."]}}]}}, "precursor_on_a_layer_with_one_molecule_missing": {"Ru(0001)": {"cell": "1.57 nm², with 140 atoms in the slab and its layer, 2×2 k-points and a cutoff of 510 eV", "whole_molecule": {"held_by": "no bond or hydrogen bond, going by distances", "shortest_distances_Å": {"its H to the face's Ru": 2.79}, "height_of_its_Hf_above_the_undisturbed_layer's_highest_heavy_atom_Å": 3.0, "bader_charge_of_the_bound_molecule_e": -0.01, "binding_energy_eV": {"r²SCAN+rVV10": -1.06, "rev-vdW-DF2": -0.8, "optB88-vdW": -1.15, "spread": "0.35 eV (33%)"}, "vibrations": "estimated", "desorption": {"log10_prefactor_per_second_at_250_C": 19.1}}, "other_reactions": [{"equation": "Hf(NMe₂)₄ → C₈H₂₃HfN₄* + H*, by C–H scission", "doubts": ["Some of these results are doubtful; see the notes after them."], "r²SCAN+rVV10": {"top_eV": -0.62, "reaction_energy_eV": -1.78}, "notes_on_the_results": {"doubts": ["Its saddle wasn't followed down to the reactants and the products."]}}], "notes_on_the_results": {"doubts": ["The whole precursor binds more strongly once it has entered between the inhibitors, which is listed as a reaction."]}}, "HfO₂": {"note": "These take the layer as given, though r²SCAN+rVV10 doesn't show it to stay at 250 or 350 °C.", "cell": "1.19 nm², with 125 atoms in the slab and its layer, 1×1 k-points and a cutoff of 540 eV", "not_searched": ["The clean face's reaction Hf(NMe₂)₄ → Hf(NMe₂)₃* + NMe₂* wasn't searched here."], "whole_molecule": {"held_by": "bonding of its Hf to an inhibitor's N", "shortest_distances_Å": {"its Hf to an inhibitor's N": 2.44}, "height_of_its_Hf_above_the_undisturbed_layer's_highest_heavy_atom_Å": 1.7, "bader_charge_of_the_bound_molecule_e": 0.0, "binding_energy_eV": {"r²SCAN+rVV10": -1.23, "rev-vdW-DF2": -1.02, "optB88-vdW": -1.36, "HSE06-D3(BJ)": -1.22, "ωB97M-V": -1.34, "spread": "0.34 eV (28%)"}, "vibrations": "estimated", "desorption": {"log10_prefactor_per_second_at_250_C": 20.8}}, "fastest_reaction_by_r²SCAN+rVV10_at_250_C": {"equation": "Hf(NMe₂)₄ → HfC₈H₂₄N₄(H)*, with what it took from the face in brackets", "doubts": ["Some of these results are doubtful; see the notes after them."], "sort": "a reaction in which the face's O–H bond parts", "reaction_energy_eV": {"r²SCAN+rVV10": -2.01, "rev-vdW-DF2": -1.86, "optB88-vdW": -2.25, "HSE06-D3(BJ)": -2.1, "ωB97M-V": -2.06, "spread": "0.39 eV (19%)"}, "vibrations": "estimated", "notes_on_the_results": {"doubts": ["No barrier was found on the path to its product. By r²SCAN+rVV10 at 250 °C its product mostly falls back, so its rate rests on the assumed further step, and would be higher if that is quicker.", "That nothing hinders its way from the gas is the learned potential's finding alone.", "Other bonds changed too, or an inhibitor was pushed up, and the energies include that."]}}, "other_reactions": [{"equation": "O–H* + Hf(NMe₂)₄ → O–Hf(NMe₂)₃* + HNMe₂", "doubts": ["Some of these results are doubtful; see the notes after them."], "r²SCAN+rVV10": {"top_eV": -0.54}, "notes_on_the_results": {"doubts": ["Other bonds changed too, or an inhibitor was pushed up, and the energies include that."]}}]}}, "comparison": {"about": "These are calculated steps on ideal slabs, and no forecast of whether or where a film grows, even where the methods agree. A rule that we built on such steps called 22 of 50 published cases of selective deposition rightly (44%), where always saying “no selectivity” gets 25. What follows comes from the same states as the rates above. The precursor's uptake is how often an empty site gains it for at least a second. Where the bound molecule stays that long, every collision is assumed to count, less any that a calculated saddle before that state turns back. Otherwise it's the collisions times the chance of its likeliest reaction that leaves its central atom there. It has a range where a product can fall back or carry that atom off, or where the whole molecule, if it ignored its neighbours, would fill most sites but leaves within a second, as the further step that uses that state up takes a second or no time. Where r²SCAN+rVV10 has a by-product leave within that second, its calculated exit is the further step, and gives no range. By our own criterion the inhibitor stays where a lone molecule takes the layer's form within 100 s at 100 Pa, and then can't return to the gas within a second. A form that loses an H to a metal, or an acidic one to a bare metallic nitride's N or a metal's adsorbed O (whose hop to the metal is assumed), stays instead unless it's over 0.2 eV uphill in free energy, with that H adsorbed or gone as H₂ at 0.1 Pa, and always where we lack the H's energy. The layer is then taken to be complete, unless heat removes one of its molecules, or takes one over the top of a scission on a metal (other than a β hydrogen's), within a second, which may only thin it, and the precursor then has no rate. Nor has it where a form that wouldn't last crosses such a top, or loses one of two fragments other than H, sooner than it returns to the gas. Otherwise, where no form stays the surface is taken to be clean, though a few molecules may still break there, and where only another form does, whose layer wasn't calculated, the precursor has no rate. A layer is full by our own cut-off on what a further molecule gains, and a missing molecule's site is as it was before the inhibitor came. Further bonds, cross-links and reactions of a molecule's leftover ligands are left out, and only a few sorts of loss were searched. A form that has given off a by-product is assumed not to return, though on a hydroxylated oxide it might, by taking a neighbouring OH's proton.", "the_inhibitor's_fate": {"Ru(0001)": {"note": "These leave out its decomposition, which has no calculated rate.", "r²SCAN+rVV10": ["stays unless it decomposes", "stays unless it decomposes", "stays unless it decomposes"], "rev-vdW-DF2": ["stays unless it decomposes", "stays unless it decomposes", "stays unless it decomposes"], "optB88-vdW": ["stays unless it decomposes", "stays unless it decomposes", "stays unless it decomposes"]}, "HfO₂": {"r²SCAN+rVV10": ["stays", "thins or decomposes", "thins or decomposes"], "rev-vdW-DF2": ["thins or decomposes", "thins or decomposes", "thins or decomposes"], "optB88-vdW": ["stays", "thins or decomposes", "thins or decomposes"], "HSE06-D3(BJ)": ["stays", "thins or decomposes", "thins or decomposes"], "ωB97M-V": ["stays", "stays", "thins or decomposes"]}}, "log10_of_the_precursor's_uptake_on_Ru(0001)_over_that_on_HfO₂": {"without the inhibitor": {"r²SCAN+rVV10": [0.0, 0.0, 0.0], "rev-vdW-DF2": [0.0, 0.0, 0.2], "optB88-vdW": [0.0, 0.0, 0.0], "spread": [0.0, 0.0, 0.2]}}, "at_250_C": {"the inhibitor": "By r²SCAN+rVV10, on Ru(0001) the inhibitor stays unless it decomposes, and on HfO₂ it thins or decomposes. On Ru(0001) one more molecule would still lower the free energy, by about 0.5 eV, so a real layer may be denser, and may block better. On Ru(0001) no rate is given for the layer's loss by heat or H₂O. On HfO₂ heat removes a better-held molecule of the layer in about 10^-1 s (C₂H₂N₃* + H* → triazole, +2.0 eV), which may only thin it, as it's crowded. What that leaves can differ from the calculated gap. By ωB97M-V, on HfO₂ it stays.", "without the inhibitor": "By r²SCAN+rVV10, on Ru(0001) the precursor binds by 4.0 eV and stays, and is assumed to be taken up at every collision, which is an upper limit, as any barrier on its way in is left out. On HfO₂ the precursor is taken up by reacting (O–H* + Hf(NMe₂)₄ → O–Hf(NMe₂)₃* + HNMe₂), at about 10^4 s⁻¹. Its calculated uptake is within tenfold on the two by all 3 methods. It's over 1 s⁻¹ on both by all 3 methods."}}, "run_times": {"about": "Measured hours of all the calculations that this pair draws on, most of which other records share. A card is a GPU.", "programs": ["dft", "dft", "PET-MAD-S 1.6.0", "simple-dftd3 1.7"], "r²SCAN+rVV10": {"core_hours": 1651.79}, "rev-vdW-DF2": {"core_hours": 264.41}, "optB88-vdW": {"core_hours": 288.04}, "HSE06-D3(BJ)": {"core_hours": 192.23, "card_hours": 0.08}, "ωB97M-V": {"core_hours": 541.26, "card_hours": 0.17}, "searches, and other runs": {"core_hours": 576.0, "card_hours": 0.42}}}